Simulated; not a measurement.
{"formula": "KNaMoO2F4", "space_group": "P4/nmm", "property": "refractive index and optical absorption", "method": {"name": "r²SCAN by independent particles, moved to HSE06's gap, without excitons, local fields, phonons or spin–orbit coupling", "program": "dft", "known_error": "In our tests on 54 crystals with direct gaps over 1.2 eV, it missed the refractive index measured below the gap by 3% on average, while Abbe numbers were about a quarter too high, and absorption near the edge was often only half the measured."}, "notes": ["The onsets share the error of HSE06's gap. In our tests on 25 oxides of early transition metals to which it gave 2 to 4 eV, HSE06 missed the measured gap, mostly an edge of absorption, by 0.4 eV on average, and was usually too wide.", "The remaining notes are on the crystal's structure and ground state.", "The gap in r²SCAN is typically 20 to 30% too narrow, by our tests."], "values": {"refractive_index_at_long_wavelengths": 1.66, "electronic_permittivity": 2.77, "refractive_index_at_589_nm": 1.7, "refractive_index_at_589_nm_by_polarisation": {"across c": 1.53, "along c": 2.01}, "birefringence_at_long_wavelengths": 0.42, "birefringence_at_589_nm": 0.477, "abbe_number": 23, "onset_of_direct_absorption_at_1_per_μm_eV": 3.9, "onset_above_band_gap_eV": 0.54, "onset_of_direct_absorption_at_10_per_μm_eV": 5.55, "direct_absorption_at_589_nm_per_μm": 0, "efficiency_of_an_ideal_solar_cell_0.5_μm_thick_by_direct_absorption_percent": 0.2}, "structure": {"origin_choice": 2, "cell": {"a": 5.953, "c": 8.307}, "sites": [["K", "2a", 0.75, 0.25, 0], ["Na", "2c", 0.25, 0.25, 0.2755], ["Mo", "2c", 0.25, 0.25, 0.7593], ["O", "2c", 0.25, 0.25, 0.5489], ["O", "2c", 0.25, 0.25, 0.9789], ["F", "8j", 0.0206, 0.0206, 0.7673]], "relaxed_in": "r²SCAN", "starting_structure": "a calculated one from the Materials Project"}, "ground_state": {"method": "r²SCAN", "program": "dft", "energy_above_hull_meV_per_atom": 158, "magnetic_order": "none"}, "notes_on_the_results": {"notes": ["Every transition is moved up by 1.38 eV, which makes the least direct gap 3.36 eV, as in HSE06. That is also its band gap.", "The transition across r²SCAN's least direct gap, at Γ, is forbidden or nearly so: its Kane energy 2|p|²/m is under 0.01 eV. The first transition at that point whose mean Kane energy is 1 eV or more lies 2.21 eV higher.", "Direct absorption that is under 1 per μm, but can still matter in a thick piece, begins at the least direct gap of 3.36 eV.", "Some polarisation reaches 1 per μm at 3.84 eV, and at 4.03 eV all of them do, a spread of 0.18 eV. By axis, it is first reached at 3.84 eV across c and 4.03 eV along c.", "Up to 10 eV, the mean ε₂, smoothed, has 5 peaks, of which the lowest in energy and the most prominent are 0.11 at 4.0 eV, 12 at 5.8 eV, 3.6 at 6.8 eV and 1.3 at 8.9 eV."]}, "run_times": {"this_property": ["HSE06 single point (18 atoms, 32 k-points): 19 s on 16 vCPUs (AMD EPYC).", "r²SCAN single point with independent-particle optics, 2 runs (18 atoms, 64 k-points): 15 s (1 k-point for the optics, 38 empty bands) and 7.2 min (71 empty bands) on 4 vCPUs (AMD EPYC).", "Together these used 35 vCPU-minutes."]}}